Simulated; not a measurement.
{"formula": "VFe4Pt", "space_group": "F-43m", "property": "relaxed structure and formation energy", "method": {"name": "r²SCAN", "program": "dft", "known_error": "On magnetic metals in our tests, it missed measured formation enthalpies by 0.08 eV per atom and volumes by 2% on average. Its competing phases and elements may have used any of our builds. Put on one zero, their energies agreed within 0.13 meV per atom in nine of ten, but about one magnetic run in fifty ended in another state."}, "notes": ["A learned potential took the relaxation's first steps, and DFT finished it. No distortion of lower symmetry was looked for, except any that an order of spins or orbitals brings, so the crystal may be unstable against one.", "The values with spin–orbit coupling rest on a further run, with no atom moved and the spins started along c. All the others leave it out.", "The hull is built from a list of measured and predicted phases of these elements, in the same method. Most of those were relaxed by a learned potential and then loosely by DFT, which in a few left the potential's cell as it was.", "In our tests the cohesive energies of 22 transition metals missed by 0.4 eV per atom on average, and a compound carries its elements' errors in proportion.", "The states at the Fermi level are averaged over about 0.1 eV.", "The formation energy is relative to bcc V, ferromagnetic bcc Fe and fcc Pt.", "Our list of phases has no other structure of this formula, so none was compared.", "r²SCAN puts the magnetic metals Cr, Fe and Co too low in energy beside many of their compounds, so one that has been made can seem unstable, most of all where that element is among its competing phases. In our tests, the formation energies of CoSb, Co₂P, Zr₂Co, HfCo₂, FeGe, FeSi and Cr₃Si lay about 0.1 to 0.2 eV per atom above measured ones, but those of Pt's alloys with Cr or Fe (CrPt₃, FePt, FePt₃ and Fe₃Pt) lay about as far below.", "r²SCAN can give a metal moments that are too large, or that the real one lacks, and can choose the wrong order."], "structure": {"cell": {"a": 6.747}, "sites": [["V", "4a", 0, 0, 0], ["Fe", "16e", 0.6256, 0.6256, 0.6256], ["Pt", "4c", 0.25, 0.25, 0.25]], "relaxed_in": "r²SCAN", "before_relaxation": {"source": "a calculated one from the Alexandria database", "space_group": "F-43m", "cell": {"a": 6.664}, "sites": [["V", "4a", 0, 0, 0], ["Fe", "16e", 0.6251, 0.6251, 0.6251], ["Pt", "4c", 0.25, 0.25, 0.25]]}}, "values": {"formation_energy_eV_per_atom": -0.159, "energy_above_hull_meV_per_atom": 82, "cohesive_energy_eV_per_atom": 4.99, "band_gap_eV": 0.0, "states_at_fermi_level_per_eV_per_atom": 0.57, "unenhanced_sommerfeld_coefficient_mJ_per_K2_per_mol_of_atoms": 1.34, "density_g_per_cm3": 10.15, "volume_Å3_per_atom": 12.8, "magnetic_order": "ferrimagnetic", "kind_of_order_is_decided_in_this_method": true, "net_moment_μB_per_formula_unit": 8.16, "formation_energy_with_spin_orbit_eV_per_atom": -0.155, "band_gap_with_spin_orbit_eV": 0.0, "states_at_fermi_level_with_spin_orbit_per_eV_per_atom": 0.6, "dimensions_of_bonding": 3, "is_polar": false, "nearest_neighbours_Å": {"Fe–Fe": 2.37, "Fe–Pt": 2.8, "V–Fe": 2.8}, "neighbours": {"V": "12 Fe at 2.80 Å and 4 Pt at 2.92 Å", "Fe": "6 Fe (3 at 2.37 and 3 at 2.40 Å), 3 V at 2.80 Å and 3 Pt at 2.80 Å [icosahedron]", "Pt": "12 Fe at 2.80 Å and 4 V at 2.92 Å"}, "lowest_mixture_of_other_formulas": [{"formula": "Fe8Pt", "space_group": "R-3", "share_of_atoms": 0.4, "formation_energy_eV_per_atom": -0.118, "structure_is_from": "our own calculations"}, {"formula": "VFe7", "space_group": "I4/mmm", "share_of_atoms": 0.356, "formation_energy_eV_per_atom": -0.08, "structure_is_from": "our own calculations"}, {"formula": "VPt", "space_group": "Pmma", "share_of_atoms": 0.244, "formation_energy_eV_per_atom": -0.678, "structure_is_from": "the Materials Project"}], "energy_above_that_mixture_meV_per_atom": 82}, "run_times": {"relaxation_and_ground_state": ["The learned potential PET-OMat, first guess at the structure, which DFT may not use (6 atoms): 14 s on 4 vCPUs (AMD EPYC).", "r²SCAN single point (6 atoms, 5×5×5 k-mesh, spin-polarised): 15 s on 4 vCPUs (AMD EPYC).", "r²SCAN relaxation (6 atoms, 8×8×8 k-mesh, spin-polarised, 5 steps): 16 s on 4 vCPUs (AMD EPYC).", "r²SCAN relaxation (6 atoms, 8×8×8 k-mesh, spin-polarised, 10 steps): 23 s on 16 vCPUs (AMD EPYC).", "r²SCAN single point, 12 runs: from 7 s (6 atoms, 8×8×8 k-mesh, light settings) to 52 s (6 atoms, 1,152 k-points, spin-polarised) on 4 vCPUs (AMD EPYC), summing to 4.8 min.", "r²SCAN single point (12 atoms, 256 k-points, spin-polarised, light settings): 28 s on 16 vCPUs (AMD EPYC).", "r²SCAN single point with band energies (6 atoms, 11×11×11 k-mesh, bands at 108 k-points, spin-polarised): 30 s on 4 vCPUs (AMD EPYC).", "r²SCAN single point with density of states (6 atoms, 6×6×6 k-mesh, 12×12×12 k-mesh for the density of states, spin-polarised): 16 s on 4 vCPUs (AMD EPYC).", "r²SCAN+SOC single point with density of states (6 atoms, 6×6×6 k-mesh, 12×12×12 k-mesh for the density of states): 20 s on 16 vCPUs (AMD EPYC).", "Together these used 44 vCPU-minutes."]}}